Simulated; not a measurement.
{"property": "binding energies and charge levels of a defect pair", "host": "β-Ga₂O₃", "formula": "Ga2O3", "space_group": "C2/m", "defect": "Ca on a site of Ga next to a vacancy of O", "symbol": "Ca_Ga–v_O", "method": "The defects' values and the gaps are calculated by DFT, and not measured. The main ones are the hybrid HSE06's, with PBE0's and r²SCAN's beside them where those were obtained. The program is the DFT code, a plane-wave PAW code, at 420 eV, with one mean-value k-point in each supercell. In every functional the cell is held at r²SCAN's lattice, and the host's sites and the distances between them are r²SCAN's. At each charge r²SCAN relaxed many starts in the small cell (sites, bonds made or broken, spins and random moves), and the best of those in the main cell. HSE06 then relaxed the best few at the charges that might be stable, with further starts where a carrier might settle on one atom. PBE0, whose gap is wider, relaxed HSE06's lowest states again. Charged cells have Kumagai and Oba's correction (Phys. Rev. B 89, 195205), by our own code, with the static permittivity. Band edges are the perfect crystal's in the same functional, a hybrid's from a coarse mesh plus r²SCAN's change to a fine one, and they aren't shifted to the measured gap. As a check of the size, r²SCAN's lowest structures were relaxed again in the large cell. There is no spin–orbit coupling, dispersion term or vibrational energy. Each run's spin is collinear and fixed. Open shells with no net spin were tried only on dangling bonds in a covalent crystal, or where some moments had turned over by themselves. Holes on separate anions were mostly tried only with parallel spins, so their net spin is undecided.", "known_error": "Against 60 measured levels of pairs, most of them in Si and none a deep one in an oxide, this method's HSE06 missed by 0.09 eV on average and by at most 0.42, so close levels or spins may be in the wrong order, and 14 of the 60 came out metastable or at or beyond a band's edge. Against 18 measured binding energies HSE06 missed by 0.21 eV on average and by at most 0.74, nearly always binding too strongly. Other functionals' values weren't checked against measurements. Levels in wide-gap oxides and nitrides are probably less sure, since they move with the share of exact exchange. The large cell moved about 95% of r²SCAN's levels and bindings by 0.09 eV or less, though it tends to move a layered host's further. Searching 61 defects again, with three times the random moves, found a lower state in HSE06 for 5 of them, by 0.2 to 0.5 eV, and at 7 of 183 stable charges.", "definitions": "The two parts are nearest neighbours of their kinds of site, and an interstitial lies beside its partner or on an atom beside it. A binding energy is the separate parts' energy less the pair's, so it's positive where they attract. At a fixed charge the parts share it in the cheapest way that their counted states allow, which may leave a hole (h⁺) or an electron (e⁻) to the crystal. At a given Fermi level each has its own stable charge, and electrons come and go at that level. A neutral defect is the lowest of its neutral state and its charged ones with their carriers given to the crystal, at the band's edge or self-trapped. Each charge has the lowest sites, shape and spin that were found for it, so a level may join states on unlike sites. Levels are thermodynamic. Stable charges, structures and unlabelled values are HSE06's. A level at or just beyond an edge is of a localised state, and may lie inside the real gap, above all where HSE06's is too narrow. Another functional's values are for the same charges, from its own valence band, and may lie outside its own gap. They're left out where no such state was obtained in it, or its lowest isn't counted. A state isn't counted if a carrier has over 30% of its weight spread on the far half of the atoms, so shallow, hydrogen-like levels are missing, and such a donor or acceptor shows as charged across the gap. Nor is one in which the host breaks down at an extreme charge, by joining its anions with more holes than the parts bring or by further atoms leaving their sites, though most that have a milder charge's shape do count, as do most pairs with v_O at +2. Such states weren't searched in full. A state's energy is its cell's less the perfect cell's, with its electrons exchanged at the valence band's top and no reservoir for its atoms. Its nearest atoms are in Å from its middle. An atom's moment is the spin in its share of the cell, which can be a neighbour's dangling bond's. A small v is a vacancy.", "band_gap_eV": {"HSE06": 4.18, "PBE0": 4.9, "r2SCAN": 3.03}, "binding_energies": {"at_fixed_charge": [{"reaction": "Ca_Ga(+1) + v_O(+2) → Ca_Ga–v_O(+3)", "binding_eV": {"HSE06": 0.47, "PBE0": 0.48, "r2SCAN": 0.93, "r2SCAN_in_the_large_cell": 0.96}}, {"reaction": "Ca_Ga(0) + v_O(+2) → Ca_Ga–v_O(+2)", "binding_eV": {"HSE06": 0.63, "PBE0": 0.63, "r2SCAN": 0.71, "r2SCAN_in_the_large_cell": 0.69}}, {"reaction": "Ca_Ga(-1) + v_O(+2) → Ca_Ga–v_O(+1)", "binding_eV": {"HSE06": 1.03, "PBE0": 1.03, "r2SCAN": 1.14, "r2SCAN_in_the_large_cell": 1.16}}, {"reaction": "Ca_Ga(-1) + v_O(0) → Ca_Ga–v_O(-1)", "binding_eV": {"HSE06": 0.5, "PBE0": 0.5, "r2SCAN": 0.53, "r2SCAN_in_the_large_cell": 0.52}}], "by_fermi_level_in_HSE06": [{"fermi_level": "the host's own trapped hole's", "reaction": "Ca_Ga(+1) + v_O(+2) → Ca_Ga–v_O(+3)", "binding_eV": {"HSE06": 0.47}}, {"fermi_level": "mid-gap", "reaction": "Ca_Ga(-1) + v_O(+2) → Ca_Ga–v_O(+1)", "binding_eV": {"HSE06": 1.03}}, {"fermi_level": "the conduction band's bottom", "reaction": "Ca_Ga(-1) + v_O(0) → Ca_Ga–v_O(-1)", "binding_eV": {"HSE06": 0.5}}], "between_neutral_defects_in_HSE06": {"binding_eV": {"HSE06": 2.28}, "with_their_carriers_in_the_crystal": []}}, "stable_charges_in_HSE06": [3, 2, 1, -1], "charge_transition_levels": [{"transition": "(+3/+2)", "above_valence_band_eV": {"HSE06": 0.29, "PBE0": 0.68, "r2SCAN": -0.45, "r2SCAN_in_the_large_cell": -0.4}, "below_conduction_band_in_HSE06_eV": 3.89}, {"transition": "(+2/+1)", "above_valence_band_eV": {"HSE06": 0.36, "PBE0": 0.75, "r2SCAN": -0.24, "r2SCAN_in_the_large_cell": -0.26}, "below_conduction_band_in_HSE06_eV": 3.82}, {"transition": "(+1/-1)", "above_valence_band_eV": {"HSE06": 3.02, "PBE0": 3.4, "r2SCAN": 2.1, "r2SCAN_in_the_large_cell": 2.11}, "below_conduction_band_in_HSE06_eV": 1.16}], "levels_of_metastable_charges_between": [{"transition": "(+1/0)", "above_valence_band_eV": {"HSE06": 3.49, "r2SCAN": 2.54}, "below_conduction_band_in_HSE06_eV": 0.7}, {"transition": "(0/-1)", "above_valence_band_eV": {"HSE06": 2.55, "r2SCAN": 1.66}, "below_conduction_band_in_HSE06_eV": 1.63}], "parts_alone": {"Ca_Ga": {"stable_charges_in_HSE06": [1, 0, -1], "charge_transition_levels": [{"transition": "(+1/0)", "above_valence_band_eV": {"HSE06": 0.45, "PBE0": 0.83, "r2SCAN": -0.67, "r2SCAN_in_the_large_cell": -0.66}, "below_conduction_band_in_HSE06_eV": 3.74}, {"transition": "(0/-1)", "above_valence_band_eV": {"HSE06": 0.77, "PBE0": 1.15, "r2SCAN": 0.2, "r2SCAN_in_the_large_cell": 0.21}, "below_conduction_band_in_HSE06_eV": 3.42}]}, "v_O": {"stable_charges_in_HSE06": [2, 0], "charge_transition_levels": [{"transition": "(+2/0)", "above_valence_band_eV": {"HSE06": 2.75, "PBE0": 3.14, "r2SCAN": 1.8, "r2SCAN_in_the_large_cell": 1.79}, "below_conduction_band_in_HSE06_eV": 1.43}], "levels_of_metastable_charges_between": [{"transition": "(+2/+1)", "above_valence_band_eV": {"HSE06": 3.31, "PBE0": 3.69, "r2SCAN": 2.27, "r2SCAN_in_the_large_cell": 2.26}, "below_conduction_band_in_HSE06_eV": 0.88}, {"transition": "(+1/0)", "above_valence_band_eV": {"HSE06": 2.2, "PBE0": 2.58, "r2SCAN": 1.32, "r2SCAN_in_the_large_cell": 1.31}, "below_conduction_band_in_HSE06_eV": 1.98}]}}, "states": [{"method": "HSE06", "charge": 3, "stable_for_fermi_levels_eV": [0.0, 0.29], "net_spin_μB": 2, "structure": "One Ca lies 0.83 Å from a 4-fold site of Ga, with 5 O at 2.09 to 2.50 Å. A 3-fold site of O is empty, 1.31 Å from the Ca. Its largest moments, in μB, are 0.84 on O and 0.83 on O.", "energy_eV": {"HSE06": 2529.357}, "of_which_Kumagai_Oba_correction_eV": 1.218, "nearest_atoms": ["Ca -0.11 0.00 0.65", "O -0.89 0.01 2.58", "Ga 0.55 1.72 -2.10", "Ga 0.56 -1.74 -2.11", "O 1.51 -1.53 1.44", "O 1.51 1.54 1.45", "O -2.15 -1.43 0.58", "O -2.16 1.43 0.59", "O 0.68 -0.02 -3.13", "O -1.33 1.39 -2.36", "O 2.26 1.48 -1.33", "O -1.34 -1.46 -2.41"]}, {"method": "HSE06", "charge": 2, "stable_for_fermi_levels_eV": [0.29, 0.36], "net_spin_μB": 1, "structure": "One Ca lies 0.66 Å from a 4-fold site of Ga, with 5 O at 2.10 to 2.71 Å. A 3-fold site of O is empty, 1.38 Å from the Ca. Its largest moments, in μB, are 0.83 on O.", "energy_eV": {"HSE06": 2529.65}, "of_which_Kumagai_Oba_correction_eV": 0.533, "nearest_atoms": ["Ca -0.03 -0.04 0.69", "O -0.96 0.06 2.57", "O 1.48 -1.47 1.31", "Ga 0.46 1.76 -2.13", "Ga 0.48 -1.71 -2.13", "O 1.45 1.61 1.43", "O 0.59 0.03 -3.17", "O -2.22 -1.39 0.54", "O -1.43 1.46 -2.42", "O 2.17 1.51 -1.37", "O -1.42 -1.42 -2.45", "O -2.25 1.50 0.56"]}, {"method": "HSE06", "charge": 1, "stable_for_fermi_levels_eV": [0.36, 3.02], "net_spin_μB": 0, "structure": "One Ga lies between the sites, with 5 O at 1.81 to 2.33 Å. One Ca lies on a 6-fold site of Ga, with 5 O at 2.14 to 2.35 Å. A 4-fold site of Ga is empty, 1.13 Å from the Ga and 3.04 Å from the Ca. A 3-fold site of O is empty, 2.95 Å from the Ga and 1.74 Å from the Ca. The two empty sites are 1.83 Å apart. Those two atoms are 3.99 Å apart.", "energy_eV": {"HSE06": 2530.013}, "of_which_Kumagai_Oba_correction_eV": 0.13, "nearest_atoms": ["Ga -0.47 -0.32 -1.89", "Ca 0.08 1.08 1.81", "O -1.05 -1.84 -1.07", "O -1.03 1.15 -0.98", "O 1.31 -0.37 -2.27", "O -2.06 1.14 1.70", "O 0.55 2.91 0.77", "O 2.11 1.09 2.80", "O -0.47 1.03 -3.76", "Ga -0.03 -2.12 2.36", "O -2.61 -0.37 -2.81", "O -0.08 -0.55 3.48", "O -0.07 2.75 3.47", "O -0.48 -1.83 -3.82", "Ga -1.55 -0.39 -4.35"], "next_state_found": {"method": "HSE06", "higher_by_eV": {"HSE06": 0.03}, "net_spin_μB": 0, "structure": "One Ca lies on a 6-fold site of Ga, with 5 O at 2.14 to 2.30 Å. One Ga lies between the sites, with 4 O at 1.79 to 2.03 Å. A 4-fold site of Ga is empty, 3.21 Å from the Ca and 1.02 Å from the Ga. A 4-fold site of O is empty, 1.99 Å from the Ca and 2.87 Å from the Ga. The two empty sites are 1.87 Å apart. Those two atoms are 4.17 Å apart."}}, {"method": "HSE06", "charge": 0, "stable_for_fermi_levels_eV": null, "net_spin_μB": 1, "structure": "One Ca lies on a 6-fold site of Ga, with 5 O at 2.14 to 2.31 Å. A 3-fold site of O is empty, 1.85 Å from the Ca. Its largest moments, in μB, are 0.48 on Ga and 0.10 on Ca.", "energy_eV": {"HSE06": 2533.5}, "of_which_Kumagai_Oba_correction_eV": 0}, {"method": "HSE06", "charge": -1, "stable_for_fermi_levels_eV": [3.02, 4.18], "net_spin_μB": 0, "structure": "One Ca lies on a 6-fold site of Ga, with 5 O at 2.19 to 2.28 Å. A 3-fold site of O is empty, 1.83 Å from the Ca.", "energy_eV": {"HSE06": 2536.052}, "of_which_Kumagai_Oba_correction_eV": 0.152, "nearest_atoms": ["Ca 0.90 0.00 0.14", "Ga -1.91 1.28 -0.44", "Ga -1.91 -1.28 -0.44", "O 1.47 -1.73 -1.07", "O 1.47 1.73 -1.07", "O 3.01 0.00 0.97", "O 0.87 1.69 1.68", "O 0.87 -1.69 1.68", "O -1.41 0.00 2.47"]}], "search": {"charges_tried": [-3, -2, -1, 0, 1, 2, 3], "r2SCAN_relaxations_in_the_small_cell": 386, "r2SCAN_relaxations_in_the_main_cell": 35, "HSE06_relaxations": 15}, "host_crystal": {"lattice": "relaxed in r²SCAN", "primitive_cell_Å": ["0.0000 3.0389 0.0000", "-1.3883 0.0000 5.6397", "6.1273 -1.5195 0.0024"], "atoms_Å": ["Ga 0.7000 0.0000 1.6630", "Ga 4.0390 1.5195 3.9792", "Ga 3.9246 0.0000 1.0480", "Ga 0.8144 1.5195 4.5941", "O 1.1667 0.0000 3.4363", "O 3.5723 1.5195 2.2059", "O 2.0360 0.0000 0.3591", "O 2.7030 1.5195 5.2830", "O 5.0319 0.0000 4.2674", "O -0.2929 1.5195 1.3748"], "static_permittivity_in_r2SCAN_xx_yy_zz": [10.2, 10.4, 12.2], "supercells": {"small": {"atoms": 80, "nearest_image_Å": 9.5}, "main": {"atoms": 170, "nearest_image_Å": 12.6, "matrix": [[-2, -2, -1], [-4, 1, 0], [1, -1, -2]], "k_point": [0.23, -0.188, -0.083]}, "large": {"atoms": 340, "nearest_image_Å": 16.3}}}, "notes_on_the_results": {"notes_with_values_in_HSE06_unless_they_name_another_method": ["In HSE06 the host traps a hole by itself, 0.24 eV from the band's edge, so a further one that a defect holds no more than 0.05 eV deeper isn't counted."]}, "run_times": ["search of many r²SCAN relaxations, four at a time, in the small cell, 11 runs (79 to 80 atoms): 659 to 1,487 s each on 16 vCPUs (AMD EPYC).", "r²SCAN relaxation, in the main cell, 36 runs: 52 to 532 s each on 8 vCPUs (AMD EPYC).", "HSE06 band edges, in the primitive cell (10 atoms): 16 s on 32 vCPUs (AMD EPYC).", "r²SCAN band edges, in the primitive cell, 2 runs (10 atoms): 4 to 44 s each on 32 vCPUs (AMD EPYC).", "HSE06 relaxation, in the main cell, 16 runs: 6 to 21 s each on one H100.", "r²SCAN relaxation, in the large cell: 58 s on 32 vCPUs (AMD EPYC).", "r²SCAN relaxation, in the large cell, 4 runs: 7 to 13 s each on one H100.", "PBE0 relaxation, in the main cell, 5 runs: 6 to 13 s each on one H100.", "PBE0 band edges, in the primitive cell (10 atoms): 13 s on 32 vCPUs (AMD EPYC)."]}